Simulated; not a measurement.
{"title": "HCl breaking its H–Cl bond, on bare Al(111)", "sort": "an etchant's dissociation", "process": "chemical etching, by neutral molecules or atoms in a vacuum, with no ions, light or solvent", "equation": "the surface + HCl(g) → Cl (on 1 Al) + H (on 3 Al)", "notation": "A star marks an atom that is bound to the rest of the solid, a dot a dangling bond, and (g) one molecule or atom in the gas.", "surface": "bare Al(111).", "molecules": ["HCl, hydrogen chloride"], "series": [{"series": "A molecule breaks one of its bonds on a bare surface (the surface: bare Al(111))", "what_changes": "the etchant", "here": "HCl"}, {"series": "A molecule breaks one of its bonds on a bare surface (the etchant: HCl)", "what_changes": "the surface and its site", "here": "bare Al(111)"}], "method": {"slab": "The slab was cut from the bulk crystal, with 4 atomic layers. The lowest 2 are held at the bulk's places. For this record DFT relaxed all but the 32 held atoms of the slab's 64 (Al₆₄), in a periodic cell of 11.28 by 11.28 Å at 120° (1.10 nm²) that is 22.5 Å high.", "dft": "Plane-wave PAW DFT, with a cutoff of 510 eV (around which the plane waves fade out), a 3×3 mesh of k-points centred on Γ, Gaussian smearing of 0.2 eV and a dipole correction. Each gas is one molecule in a box, at the same cutoff. Structures were converged on r²SCAN+rVV10's own forces, to 0.03 eV/Å unless a doubt says otherwise, by our optimiser, in which a learned potential only chooses the next point. Each energy is then a single point with a search for lower electronic states, magnetic ones included. The values in rev-vdW-DF2 and RPBE are such single points on r²SCAN+rVV10's structures, and not those methods' own minima or saddles. RPBE has no dispersion term, so can put a state that dispersion binds, as it does a large adsorbed molecule, far too high.", "search": "Paths were searched with the potential PET-MAD (PET-MAD-S 1.6, learned from r²SCAN without spin), with D3(BJ) added. From 1 choice of reacting atoms it relaxed 97 poses with the bonds half made, tried to climb from 3 of them to saddles, and drove the bonds from 10 other starts, and found 13 paths, repeats included. 3 of the lowest paths were then tried in DFT. The record gives one that runs downhill from the gas if there is one, and otherwise the lowest, preferring those without side reactions. Each saddle has a negative curvature in DFT, and was followed down on both sides. A lower path, or another reaction altogether, may exist. Any barrier between the gas and the path's start wasn't searched for in DFT. Beside those counts, a second search from 23 new starts, with another learned potential, offered DFT two further paths. The lowest product was sought from poses of the whole gas, and then by 406 relaxations in another learned potential, with the fragments set down at random sites or as in like cases' products. DFT relaxed 4 of the forms that those searches gave. The times that are listed leave out those searches' runs on the potentials.", "zero_point_terms": "They are harmonic, from the vibrations of 4 atoms at and around the reacting bonds, with all the others held.", "warnings": "The optimiser's points go through the program's interface for dynamics, which can warn of a trajectory's energy whenever the search jumps to an unrelated structure. A real change of electronic state at a given structure shows against its single point, and is then listed as a doubt."}, "known_errors": ["This sort of step hasn't been checked against measurements. Where 17 saddles from the same search were set against experiments, mostly for small molecules on silicon and metals, r²SCAN+rVV10's energy from the gas was off by 0.38 eV on average (70% of their mean size), and too low in 16. In a related check of 14 measured bonds of H, O, Cl and I atoms to metals, r²SCAN+rVV10 overbound by a mean 12% (28% in the four with a halogen), where RPBE erred by 5%.", "In a random 44 steps with a whole barrier, a harder search from another seed moved that by a mean 0.04 eV (3%), and lowered no highest saddle by over 0.05 eV, but in two it found only a barrier 0.3 or 0.5 eV (5 or 48%) higher. Of eight with a partial or stray path, it lowered one by 1.05 eV (75% of those barriers' mean). Of 11 with no barrier, it gave a saddle in one. ", "Energies are electronic ones, extrapolated to no smearing, with no zero-point, thermal or entropy terms and no spin–orbit coupling. They hold for this slab and coverage, and the slab's size wasn't varied for this case."], "reacting_bonds": {"mechanism_searched": "One H–Cl bond parts. The halves were drawn towards open atoms of the surface, but are free to end anywhere, or to part further.", "site_and_mechanism": "with Cl drawn to Al and H to Al", "bonds_to_break": ["Cl65–H66"], "pairs_that_the_search_drew_together": ["Al49–Cl65", "Al50–H66"]}, "outcome": "One saddle was found on the path.", "values": [{"quantity": "barrier", "definition": "The energy of the saddle less that of the path's start.", "eV": {"r²SCAN+rVV10": 0.24, "rev-vdW-DF2": 0.21, "RPBE": 0.38}, "agreement": "The slab's 2 methods with dispersion span 0.03 eV, or 12% of r²SCAN+rVV10's value.", "zero_point_term_to_add_eV": {"r²SCAN+rVV10": -0.1}}, {"quantity": "saddle's energy from the gas", "definition": "The energy of the saddle less that of the reactants apart. It's negative where the saddle lies below the gas's level.", "eV": {"r²SCAN+rVV10": 0.06, "rev-vdW-DF2": 0.02, "RPBE": 0.39}, "agreement": "The slab's 2 methods with dispersion agree on the sign, and span 0.04 eV. RPBE, without dispersion, has the same sign as r²SCAN+rVV10.", "zero_point_term_to_add_eV": {"r²SCAN+rVV10": -0.1}}, {"quantity": "reverse barrier", "definition": "The energy of the saddle less that of the path's end.", "eV": {"r²SCAN+rVV10": 1.21, "rev-vdW-DF2": 1.15, "RPBE": 1.06}, "agreement": "The slab's 2 methods with dispersion span 0.06 eV, or 5% of r²SCAN+rVV10's value.", "zero_point_term_to_add_eV": {"r²SCAN+rVV10": -0.09}}, {"quantity": "adsorption energy", "definition": "The energy of the path's start less that of the reactants apart. It's negative where the gas binds, before it reacts. Only places near the reacting sites were searched.", "eV": {"r²SCAN+rVV10": -0.18, "rev-vdW-DF2": -0.19, "RPBE": 0.0}, "agreement": "The slab's 2 methods with dispersion agree on the sign, and span 0.01 eV, or 6% of r²SCAN+rVV10's value.", "zero_point_term_to_add_eV": {"r²SCAN+rVV10": 0.01}}, {"quantity": "reaction energy", "definition": "The energy of the path's end less that of the reactants apart. It's negative where the step releases energy. The product is the minimum in which this path ends, and may not be the lowest.", "eV": {"r²SCAN+rVV10": -1.15, "rev-vdW-DF2": -1.12, "RPBE": -0.67}, "agreement": "The slab's 2 methods with dispersion agree on the sign, and span 0.03 eV, or 3% of r²SCAN+rVV10's value. RPBE, without dispersion, has the same sign as r²SCAN+rVV10.", "zero_point_term_to_add_eV": {"r²SCAN+rVV10": 0.0}}], "rate_constants": {"about": "log₁₀ of rates in s⁻¹ over one saddle at one site, by harmonic transition-state theory. Each takes its method's energies, and r²SCAN+rVV10's quantum vibrations of the atoms that the zero-point terms cover, with those under 50 cm⁻¹ raised to that. The spread is that of the methods with dispersion. It isn't the whole error, since tunnelling, other paths, anharmonic motion and the other atoms' entropy are left out. None is given where a barrier is too low for the theory, or from a molecule that the method binds by under 3kT. They haven't been checked against measurements, and aren't rates of growth or etching.", "tables": [{"of": "From the gas over the saddle. It's for a free site and an ideal gas at 1 Torr, and holds while adsorbed molecules mostly desorb again. None is given where they would mostly fill the site.", "rates": [{"celsius": 25, "log10_per_second": {"r²SCAN+rVV10": 3.8, "rev-vdW-DF2": 4.4, "RPBE": -1.7}, "spread_in_decades": 0.6}, {"celsius": 250, "log10_per_second": {"r²SCAN+rVV10": 3.7, "rev-vdW-DF2": 4.1, "RPBE": 0.6}, "spread_in_decades": 0.4}, {"celsius": 600, "log10_per_second": {"r²SCAN+rVV10": 3.9, "rev-vdW-DF2": 4.1, "RPBE": 2.0}, "spread_in_decades": 0.2}]}, {"of": "From the path's start over the saddle. The molecule can desorb instead, so this doesn't rank gases by how readily they react.", "rates": [{"celsius": 25, "log10_per_second": {"r²SCAN+rVV10": 9.6, "rev-vdW-DF2": 10.1, "RPBE": null}, "spread_in_decades": 0.5}, {"celsius": 250, "log10_per_second": {"r²SCAN+rVV10": 10.5, "rev-vdW-DF2": 10.8, "RPBE": null}, "spread_in_decades": 0.3}]}, {"of": "Backwards from the path's end over the saddle.", "rates": [{"celsius": 25, "log10_per_second": {"r²SCAN+rVV10": -6.2, "rev-vdW-DF2": -5.2, "RPBE": -3.6}, "spread_in_decades": 1.0}, {"celsius": 250, "log10_per_second": {"r²SCAN+rVV10": 2.2, "rev-vdW-DF2": 2.8, "RPBE": 3.7}, "spread_in_decades": 0.6}, {"celsius": 600, "log10_per_second": {"r²SCAN+rVV10": 6.7, "rev-vdW-DF2": 7.1, "RPBE": 7.6}, "spread_in_decades": 0.4}]}]}, "notes": ["A separate search over sites and conformers found no product of this equation alone that lies more than 0.05 eV below this path's."], "states": {"about": "All of these are r²SCAN+rVV10's, unless a key names another method. An atom's number is its place in the cell, and a bonded neighbour is any atom within about 1.3 times the sum of the covalent radii, which at a saddle can be a mere contact. Energies count from the surface before the step, with any arriving gas far away. An imaginary wavenumber is from DFT's curvature along a direction that the optimiser's model gave, so its size is a lower limit. Stiff vibrations are the harmonic ones above 1300 cm⁻¹, of the atoms around the reacting bonds alone. Bader's charges are left out where their basins were doubtful, and on a slab with covalent bonds between like atoms, where their signs can mislead. Löwdin's are on another scale, and are too positive by the electrons that their orbitals miss, as their mean shows. Where a molecule has no bound empty level, its LUMO is a state of its box. The dipole is the whole cell's, and is positive where its positive end is on top.", "in_order": [{"state": "the surface before the step", "is": "a minimum", "bonded_neighbours_Å": {"Al49": "9 Al at 2.82 to 2.83", "Al50": "9 Al at 2.82 to 2.83"}, "loewdin_charges_e": {"Al49": 0.05, "Al50": 0.05, "mean of all atoms": 0.05}, "work_function_eV": 4.14, "dipole_e_Å": 0.0}, {"state": "the arriving gas", "is": "a molecule of HCl", "lengths_Å": {"Cl65–H66": 1.28}, "stiff_vibrations_per_cm": [2972], "bonded_neighbours_Å": {"Cl65": "H66 1.28", "H66": "Cl65 1.28"}, "bader_charges_e": {"Cl65": -0.29, "H66": 0.29}, "loewdin_charges_e": {"Cl65": -0.19, "H66": 0.28, "mean of all atoms": 0.05}, "homo_lumo_gap_eV": {"r²SCAN+rVV10": 7.77}}, {"state": "the path's start", "is": "a minimum", "energy_eV": -0.18, "lengths_Å": {"Cl65–H66": 1.3, "Al49–Cl65": 3.83, "Al50–H66": 3.04}, "stiff_vibrations_per_cm": [2695], "bonded_neighbours_Å": {"Al49": "9 Al at 2.81 to 2.83", "Al50": "9 Al at 2.82 to 2.84", "Cl65": "H66 1.30", "H66": "Cl65 1.30"}, "loewdin_charges_e": {"Al49": 0.04, "Al50": 0.03, "Cl65": -0.18, "H66": 0.23, "mean of all atoms": 0.05}, "work_function_eV": 4.49, "dipole_e_Å": -0.21}, {"state": "the saddle", "is": "a saddle", "energy_eV": 0.06, "lengths_Å": {"Cl65–H66": 1.51, "Al49–Cl65": 2.63, "Al50–H66": 2.3}, "imaginary_wavenumber_per_cm": 667, "bonded_neighbours_Å": {"Al49": "Cl65 2.63, 9 Al at 2.79 to 2.90", "Al50": "9 Al at 2.79 to 2.89", "Cl65": "H66 1.51, Al49 2.63", "H66": "Cl65 1.51"}, "loewdin_charges_e": {"Al49": 0.16, "Al50": 0.04, "Cl65": -0.2, "H66": 0.15, "mean of all atoms": 0.05}, "work_function_eV": 4.36, "dipole_e_Å": -0.14}, {"state": "the path's end", "is": "a minimum", "energy_eV": -1.15, "lengths_Å": {"Cl65–H66": 2.77, "Al49–Cl65": 2.19, "Al50–H66": 1.82}, "bonded_neighbours_Å": {"Al49": "H66 1.95, Cl65 2.19, 9 Al at 2.82 to 3.13", "Al50": "H66 1.82, 9 Al at 2.76 to 3.00", "Cl65": "Al49 2.19", "H66": "Al54 1.82, Al50 1.82, Al49 1.95"}, "loewdin_charges_e": {"Al49": 0.33, "Al50": 0.15, "Cl65": -0.33, "H66": -0.12, "mean of all atoms": 0.05}, "work_function_eV": 4.6, "dipole_e_Å": -0.29, "other_bonds_since_the_reactants": "Al49–H66 and Al54–H66 formed"}]}, "structures": {"about": "Positions in Å of the reacting groups and the atoms that hold them, with the vacuum along +z. The minima and saddles are r²SCAN+rVV10's. The slab is periodic in its plane, so two bonded atoms may be printed a cell apart.", "the path's start": "Al49 0.00 6.51 12.87; Al50 -1.41 8.96 12.90; Al54 1.41 8.96 12.90; Cl65 -0.01 7.42 16.59; H66 -0.02 7.96 15.41", "the saddle": "Al49 0.00 6.45 12.98; Al50 -1.39 8.98 12.90; Al54 1.39 8.98 12.90; Cl65 0.00 6.98 15.55; H66 0.00 8.06 14.49", "the path's end": "Al49 0.00 6.43 13.29; Al50 -1.49 9.00 12.87; Al54 1.49 9.00 12.87; Cl65 0.00 6.22 15.47; H66 0.00 8.33 13.69"}, "run_times": ["search for the step's paths with the learned potential PET-MAD and D3(BJ) (66 atoms): 485 s on 16 vCPUs (AMD EPYC).", "starts for a second search with the learned potential PET-MAD and D3(BJ) (66 atoms): 133 s on 8 vCPUs (AMD EPYC).", "searches for saddles and their ends with a learned potential, and not DFT (66 atoms): 11 s on one shared H100.", "single points on a second search's paths with the learned potential PET-MAD and D3(BJ) (66 atoms): 41 s on 4 vCPUs (AMD EPYC).", "r²SCAN+rVV10 relaxation, with the learned potential PET-MAD choosing the steps, 6 runs (64 to 66 atoms): 59 to 161 s each on 16 vCPUs (AMD EPYC 9755, Intel Xeon).", "r²SCAN+rVV10 single point, with a search for lower electronic states, 9 runs (64 to 66 atoms): 86 to 338 s each on 16 vCPUs (AMD EPYC, AMD EPYC 9755, AMD EPYC 9R45, Intel Xeon).", "r²SCAN+rVV10 relaxation of a molecule in the DFT code, with the learned potential PET-MAD choosing the steps (2 atoms): 11 s on 8 vCPUs (AMD EPYC).", "r²SCAN+rVV10 single point of a molecule in the DFT code, with a search for lower electronic states (2 atoms): 14 s on 8 vCPUs (AMD EPYC).", "r²SCAN+rVV10 search for saddles and their ends in the DFT code, with the learned potential PET-MAD choosing the steps (66 atoms): 710 s on 16 vCPUs (AMD EPYC).", "rev-vdW-DF2 single point of a molecule in the DFT code, with a search for lower electronic states (2 atoms): 8 s on 8 vCPUs (AMD EPYC).", "RPBE single point of a molecule in the DFT code, with a search for lower electronic states (2 atoms): 5 s on 8 vCPUs (AMD EPYC).", "rev-vdW-DF2 single point, with a search for lower electronic states (64 atoms): 168 s on 16 vCPUs (Intel Xeon).", "RPBE single point, with a search for lower electronic states (64 atoms): 72 s on 16 vCPUs (Intel Xeon).", "rev-vdW-DF2 single points on 3 structures in the DFT code, with a search for lower electronic states (66 atoms): 363 s on 16 vCPUs (AMD EPYC 9755).", "RPBE single points on 3 structures in the DFT code, with a search for lower electronic states (66 atoms): 863 s on 16 vCPUs (Intel Xeon).", "r²SCAN+rVV10 force constants by finite differences in the DFT code, 4 runs (64 to 66 atoms): 139 to 331 s each on 16 vCPUs (Intel Xeon).", "r²SCAN+rVV10 force constants by finite differences in the DFT code (2 atoms): 21 s on 8 vCPUs (AMD EPYC)."]}